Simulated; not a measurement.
{"formula": "EuCdB5O10", "space_group": "P2_1/c", "property": "orbital make-up of the electronic states", "method": {"name": "r²SCAN, with Löwdin's projections of the states", "program": "our DFT code", "known_error": "In our tests on 61 crystals, our DFT code and VASP agreed within 0.05 eV on a centre and 1 point on a share nine times in ten, but another choice of orbitals often changes a share by 10 to 60% of itself, and typically moves a centre by 0.1 eV, or by 0.3 for an early metal's d and 0.7 for a metal's p."}, "notes": ["Our DFT code projects the states on free atoms' orbitals, made orthogonal by Löwdin's method, and our own script averages over energy, so counts and shares are approximate.", "A shell's centre is the mean energy of the middle 80% of its filled states, over all its element's atoms, and its marks are the means around their 10% and 90% points. Its count includes its share of the bonds, so a formally empty shell has one too.", "What a shell has below the lowest energy that is counted, as in the 2s bands of N, O and F, is left out, so its count can be short.", "In our tests against measurement (in arXiv:1505.05245 and arXiv:2007.11150), r²SCAN put the d states of Zn and Cd 1.6 to 3.2 eV too high.", "Energies are from the valence-band top, and states are counted down to −12 eV, or −17 for Cd 4d. A shell may have gaps between its marks, so its centre is a mean and needn't be a level. Weight in a distant band can pull a mark far out, and the centre too.", "The shares of the highest filled and the lowest empty state are means over any states that are degenerate with them. Those within 0.3 eV can differ, since a flatter band nearby can outweigh that state.", "The rest of the states lies in shells that aren't named, such as most elements' outer s, or in no orbital, as between the atoms. Most metals' empty p shells aren't projected on, so their neighbours' counts and shares take in part of that weight.", "The d shell of Eu is wide enough to take in part of the neighbours' states, so its weight in the filled states can be too high.", "These states are calculated without spin–orbit coupling, which would split Eu 4f.", "The remaining notes are on the crystal's structure and ground state.", "r²SCAN puts Eu's filled 4f levels too high, which narrows the gap of a compound of divalent Eu or closes it, and its volume can be 5% too small. It also binds trivalent Eu too weakly, by about 0.6 eV for each Eu atom beyond its usual error, in our test against measurement.", "Beside the open 4f shell of trivalent Ce, Eu or Yb, the gap in r²SCAN usually opens at the 4f levels, and was 4 to 8 times too narrow in our tests on five oxides.", "r²SCAN can choose the wrong magnetic order, or give one to a crystal that really has none."], "caution": "The crystal's structure or ground state is in some doubt; see the notes after the results.", "structure": {"cell": {"a": 8.64, "b": 7.885, "c": 12.693, "beta": 131.22}, "sites": [["Eu", "4e", 0.0409, 0.1786, 0.2378], ["Cd", "4e", 0.4735, 0.5938, 0.8718], ["B", "4e", 0.0783, 0.6752, 0.5956], ["B", "4e", 0.1446, 0.6066, 0.9903], ["B", "4e", 0.2788, 0.0286, 0.0572], ["B", "4e", 0.3329, 0.5738, 0.2491], ["B", "4e", 0.4683, 0.1767, 0.9051], ["O", "4e", 0.0199, 0.7337, 0.9737], ["O", "4e", 0.1002, 0.1114, 0.9249], ["O", "4e", 0.1237, 0.5623, 0.8783], ["O", "4e", 0.1863, 0.7062, 0.2187], ["O", "4e", 0.2215, 0.535, 0.6376], ["O", "4e", 0.2898, 0.5335, 0.1182], ["O", "4e", 0.3059, 0.0813, 0.7977], ["O", "4e", 0.3329, 0.62, 0.5118], ["O", "4e", 0.4114, 0.1683, 0.4192], ["O", "4e", 0.4574, 0.1384, 0.1467]], "relaxed_in": "r²SCAN", "starting_structure": "a measured one from the Crystallography Open Database"}, "values": {"filled_shells": {"Eu 5d": {"electrons_per_atom": 1.1, "centre_eV": -3.03, "lower_mark_eV": -6.1, "upper_mark_eV": -1.0}, "Eu 4f": {"electrons_per_atom": 6.2, "centre_eV": -0.92, "lower_mark_eV": -1.7, "upper_mark_eV": -0.3}, "Cd 4d": {"electrons_per_atom": 9.9, "centre_eV": -5.93, "lower_mark_eV": -6.9, "upper_mark_eV": -3.8}, "B 2p": {"electrons_per_atom": 1.1, "centre_eV": -5.24, "lower_mark_eV": -7.6, "upper_mark_eV": -2.4}, "O 2p": {"electrons_per_atom": 4.9, "centre_eV": -3.06, "lower_mark_eV": -7.2, "upper_mark_eV": -0.5}}, "shares_within_0.3_eV_of_the_valence_band_top_percent": {"O 2p": 75, "Eu 4f": 20, "Cd 4d": 2, "Eu 5d": 1, "B 2p": 1, "the rest": 2}, "shares_within_0.3_eV_of_the_conduction_band_bottom_percent": {"Eu 4f": 83, "O 2p": 15, "the rest": 2}, "shares_of_the_highest_filled_state_percent": {"O 2p": 82, "Eu 4f": 12, "Cd 4d": 2, "Eu 5d": 1, "the rest": 2}, "shares_of_the_lowest_empty_state_percent": {"Eu 4f": 90, "O 2p": 8, "the rest": 2}, "other_spins_edge_below_the_valence_band_top_eV": 0.04, "other_spins_edge_above_the_conduction_band_bottom_eV": 3.97, "top_and_bottom_have_opposite_spins": false}, "ground_state": {"method": "r²SCAN", "program": "our DFT code", "energy_above_hull_meV_per_atom": 0, "magnetic_order": "ferromagnetic", "kind_of_order_is_decided_in_this_method": false}, "notes_on_the_results": {"notes": ["The remaining notes are on the crystal's structure and ground state.", "Its Eu has a moment of about 6 μB, which marks it as trivalent, or nearly so. The real trivalent ion has no moment in its ground state, since its orbital moment, which is left out here, cancels its spin. r²SCAN also puts its one empty majority-spin 4f level at or just above the Fermi level, which closes any real gap or makes it far too narrow.", "The magnetic order is undecided, since the lowest states are too close to rank with confidence."]}, "run_times": {"this_property": ["Our DFT code, r²SCAN single point with density of states (68 atoms, 48 k-points, 294-point k-mesh for the density of states, spin-polarised): 25 min on 16 vCPUs (AMD EPYC)."]}}